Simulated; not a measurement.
{"formula": "Cu3B7O13Cl", "space_group": "F-43c", "property": "core-level shift in X-ray photoemission", "of": {"line": "Cl 2p", "reference": "BiOCl, in space group 129"}, "method": {"name": "r²SCAN without spin–orbit coupling, with a core electron taken out of one atom in a supercell of 48 atoms, and the valence electrons relaxed (ΔSCF). Our own script subtracts the reference crystal's result", "program": "VASP 6.6.1, with our DFT code and pydefect 0.10.1 for a charged supercell's images", "known_error": "Our only tests on halogens were five lines of Cl, Br and I in semiconductors without moments, whose shifts lay from 0.3 eV below rough measured ones to 1.7 above them."}, "notes": ["The spins were started in the crystal's antiferromagnetic order. The reference, BiOCl, is calculated with no moments allowed, so any shift includes what the moments themselves do.", "The hole leaves the supercell charged. The screening part includes a correction of +0.72 eV for its periodic images, with the electrons' permittivity of 3.8 that our DFT code gives in PBEsol+U.", "Counted from the valence band's top, as the known error's measurements of such crystals are too, a shift tells as much of that top as of the atom's charge. Counted from the Fermi level, as most spectra are, the line would lie higher by up to that top's real distance from the conduction band. The top is r²SCAN's, whose error differs between kinds of state, so a small shift between two crystals with unlike tops may be the functional's.", "The reference is counted from its valence band's top, so the shift is higher than it would be from its Fermi level, by up to its gap. The reference's hole is corrected for its periodic images, and that is subtracted with it.", "A positive shift is a higher binding energy than the reference's. The initial-state part is from the level's depth in the ground state, and the screening part is positive where the hole is screened less well than in the reference. Satellites, vibrations and surfaces are left out.", "The level's depth is from the crystal's own cell, and the screening part from two runs of the supercell with the same settings, with the hole and without. There the hole's atom is a species of its own, and the others may have softer PAW files.", "The reference was calculated at its measured structure.", "The remaining notes are on the crystal's structure and ground state.", "r²SCAN can choose the wrong magnetic order, or give one to a crystal that really has none."], "caution": "The crystal's structure or ground state is in some doubt; see the notes after the results.", "structure": {"cell": {"a": 11.924}, "sites": [["Cu", "24c", 0, 0.25, 0.25], ["B", "24d", 0.25, 0, 0], ["B", "32e", 0.0812, 0.0812, 0.0812], ["O", "8a", 0, 0, 0], ["O", "96h", 0.0172, 0.0995, 0.1804], ["Cl", "8b", 0.25, 0.25, 0.25]], "relaxed_in": "r²SCAN", "starting_structure": "a calculated one from the Materials Cloud three-dimensional crystals database, as copied in the data set Massive Atomic Diversity"}, "values": {"binding_energy_from_the_valence_band_top_eV": 195.4, "binding_energy_shift_eV": -0.1, "initial_state_part_eV": -0.48, "screening_part_eV": 0.38, "counted_from": "the valence band's top", "reference_counted_from": "the valence band's top"}, "ground_state": {"method": "r²SCAN", "program": "our DFT code", "energy_above_hull_meV_per_atom": 0, "magnetic_order": "antiferromagnetic"}, "notes_on_the_results": {"notes": ["The binding energy is that of Cl 2p3/2, on a scale that puts BiOCl at 195.5 eV, which we worked out from the spectra of Bhachu et al., 2016. That value is good only to about half an eV.", "The remaining notes are on the crystal's structure and ground state.", "Without a U, the gap in r²SCAN of a compound with moments on an open d shell can be several times too narrow."]}, "run_times": {"this_property": ["Our DFT code, PBEsol+U DFPT permittivity and Born charges with their ground state (48 atoms, 4×4×4 k-mesh, further k-points of its own for the field's response, spin-polarised): 97 s on 16 vCPUs (AMD EPYC).", "pydefect, image-charge correction, 2 runs: 2 s each on 4 vCPUs (AMD EPYC).", "Our DFT code, r²SCAN DFPT permittivity and Born charges with their ground state (6 atoms, 72 k-points, further k-points of its own for the field's response): 10 s on 4 vCPUs (AMD EPYC).", "Its runs, timed or not, include those on its reference."]}}